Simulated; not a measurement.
{"formula": "C4H16Cl4N2O2Pd", "space_group": "P2_1/c", "property": "effective masses", "method": {"name": "r²SCAN+rVV10 without spin–orbit coupling or phonons, as the bare bands' conductivity masses, averaged over each edge's carriers at 300 K", "program": "The DFT code and BoltzTraP2 26.3.1"}, "notes": ["A carrier's mass is the harmonic mean over directions.", "The distance to the next band is the least at one k-point, among the states within 0.1 eV of the edge.", "A density-of-states mass gives the effective density of states at 300 K, and can lie under the conductivity mass where a band isn't parabolic.", "Values are capped at 50 mₑ. A heavier mass is only rough, and the interpolation's noise can make it far too light.", "The calculated cell is nearly 2 copies of a smaller one. That folds the bands, so the next band can be the same one, brought from another wavevector.", "The remaining notes are on the crystal's structure and ground state.", "Another structure of this formula may hold other molecules, as an isomer does, and then isn't a form of the same compound.", "In a crystal of molecules, the gap in r²SCAN+rVV10 was typically 35 to 45% narrower than by G₀W₀ in our tests."], "structure": {"cell": {"a": 8.564, "b": 6.859, "c": 10.84, "beta": 111.76}, "sites": [["N", "4e", 0.3268, 0.0173, 0.4162], ["H", "4e", 0.1527, 0.5938, 0.1445], ["H", "4e", 0.1921, 0.1268, 0.6503], ["H", "4e", 0.2337, 0.0212, 0.3233], ["H", "4e", 0.2702, 0.0269, 0.4866], ["H", "4e", 0.3235, 0.711, 0.4239], ["H", "4e", 0.3763, 0.1825, 0.919], ["H", "4e", 0.4627, 0.6877, 0.8534], ["H", "4e", 0.4963, 0.1676, 0.3529], ["Pd", "2a", 0, 0, 0], ["C", "4e", 0.4149, 0.674, 0.9332], ["C", "4e", 0.4463, 0.182, 0.4313], ["O", "4e", 0.2295, 0.4986, 0.1312], ["Cl", "4e", 0.0128, 0.1759, 0.8209], ["Cl", "4e", 0.2856, 0.0309, 0.1119]], "relaxed_in": "r²SCAN+rVV10", "starting_structure": "a measured one from the Crystallography Open Database"}, "values": {"electron_mass_mₑ": 48, "electron_masses_by_direction_mₑ": {"at 6° from the normal to the ab plane": 23, "along b": "over 50", "at 6° from a": "over 50"}, "electron_density_of_states_mass_mₑ": 23, "effective_density_of_conduction_states_at_300_K_per_cm3": 2.8e+21, "distance_to_the_next_conduction_band_eV": 0.0, "hole_mass_mₑ": 6.9, "hole_masses_by_direction_mₑ": {"along c": 4.0, "along b": 5.4, "normal to the bc plane": "over 50"}, "hole_density_of_states_mass_mₑ": 7.3, "effective_density_of_valence_states_at_300_K_per_cm3": 4.9e+20, "distance_to_the_next_valence_band_eV": 0.0}, "ground_state": {"method": "r²SCAN+rVV10", "program": "dft", "energy_above_hull_meV_per_atom": 90, "magnetic_order": "none"}, "notes_on_the_results": {"notes": ["Electrons: 23.1 mₑ at 6° from the normal to the ab plane, 93 along b and 110 at 6° from a, with a harmonic mean of 47.8. Their density-of-states mass, with all bands and valleys, is 23.4 mₑ. At the edge's own wavevector, the next band lies 0.02 eV higher. Among the states within 0.1 eV of the edge, that vertical distance falls to zero.", "Holes: 4.03 mₑ along c, 5.36 along b and 470 normal to the bc plane, with a harmonic mean of 6.87. Their density-of-states mass, with all bands and valleys, is 7.30 mₑ. At the edge's own wavevector, the next band lies 0.11 eV lower. Among the states within 0.1 eV of the edge, that vertical distance falls to zero.", "The remaining notes are on the crystal's structure and ground state.", "Another structure of this formula, a measured one (COD 2228494) in space group P2_1/c too but with its atoms arranged differently, lies 13 meV per atom above the crystal."], "on_the_method": {"known_error": "We have no test on crystals of molecules or on bands as narrow as its electrons' and holes', whose masses depend strongly on the functional, and whose real carriers often hop as small polarons."}}, "run_times": {"this_property": ["r²SCAN+rVV10 single point with band energies, 6 runs (58 atoms, 18 k-points): from 8 s (bands at 1 k-point) to 74 s (bands at 320 k-points) on 16 vCPUs, summing to 3.1 min.", "BoltzTraP2, band interpolation and Boltzmann transport (58 atoms, 10 bands, 325 irreducible k-points): 6 s on 4 vCPUs (AMD EPYC).", "Together these used 49 vCPU-minutes."]}}